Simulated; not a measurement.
{"formula": "Ca4PdAgAu2", "space_group": "R-3m", "property": "electric field gradients and quadrupole couplings", "method": {"name": "r²SCAN", "program": "dft", "known_error": "In our tests on 74 crystals, 83 quadrupole couplings of various elements lay typically 10% from the measured ones, and within 25% four times in five, though small ones can be far off."}, "notes": ["Spin–orbit coupling is left out, which can move the gradients at and beside Au. In our tests it moved some heavy elements' by next to nothing, and Bi's in Bi₂Se₃ by over half."], "caution": "Some of these results are doubtful; see the notes after them.", "values": {"sites": null}, "structure": {"cell": {"a": 5.097, "c": 24.852}, "sites": [["Ca", "6c", 0, 0, 0.1217], ["Ca", "6c", 0, 0, 0.3719], ["Pd", "3a", 0, 0, 0], ["Ag", "3b", 0, 0, 0.5], ["Au", "6c", 0, 0, 0.2481]], "relaxed_in": "r²SCAN", "starting_structure": "a calculated one from the Alexandria database"}, "ground_state": {"method": "r²SCAN", "program": "dft", "energy_above_hull_meV_per_atom": 38, "magnetic_order": "none"}, "notes_on_the_results": {"notes": ["The gradients are for atoms at rest. Vzz is the tensor's principal value of largest size, in 10²¹ V/m², and η its asymmetry. C_Q is the size of eQVzz/h, for ¹⁹⁷Au, which has spin 3/2 and Q = +547 mb (Stone, IAEA, INDC(NDS)-0833, 2021). A site's number counts its element's sites in the structure's order. None is given as a value, since a gradient at Au didn't settle.", "The gradient at Au didn't settle, since its Vzz of about +0.69 changes by 0.18 on a coarser mesh of k-points.", "Vzz at other sites: Ca1 −0.36, Ca2 +0.34, Pd +0.87, Ag −0.16.", "At another element's site that isn't called unsure, a coarser mesh of k-points may change the gradient by up to a quarter, or by 0.04 × 10²¹ V/m² where it is small."]}, "run_times": {"this_property": ["r²SCAN single point with electric field gradients, 2 runs (8 atoms, 800 eV cutoff): 24 s (1,323 k-points) and 54 s (2,048 k-points) on 16 vCPUs (AMD EPYC)."]}}